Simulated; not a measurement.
{"formula": "SnNb3S6", "space_group": "P6_322", "property": "phonon-limited electrical resistivity", "method": {"name": "Harmonic phonons and their coupling to the electrons by linear response in r²SCAN, without spin–orbit coupling, and then the Boltzmann equation, whose result our own script scales to the converged plasma energy", "program": "dft", "known_error": "In our tests it gave 0.35 to 1.6 times the measured resistivities of 37 compounds, and typically 0.85 times."}, "notes": ["The mesh of phonons stands for a supercell 12 Å wide. The electrons' smearing of 0.4 eV, with which the phonons were calculated, can hide a weak charge-density wave. For the sums over the Fermi surface, the phonons and their coupling were interpolated onto a much denser mesh.", "The resistivity that is given without an axis is the inverse of the conductivity's mean over directions, the mean free path is a mean too, and the plasma energy a root mean square.", "In our tests on 20 superconductors, λ in r²SCAN was typically 1.5 times the value inferred from experiment."], "caution": "Some of these results are doubtful; see the notes after them.", "values": {"resistivity_300K_microohm_cm": 75, "resistivity_by_axis_300K_microohm_cm": {"a": 52, "c": 830}, "resistivity_rise_300K_percent_per_K": 0.38, "resistivity_77K_microohm_cm": 9.2, "resistivity_of_8nm_wire_along_best_of_three_axes_300K_microohm_cm": 73, "current_weighted_mean_free_path_300K_nm": 5.0, "drude_lifetime_300K_fs": 13, "electronic_thermal_conductivity_by_wiedemann_franz_300K_W_per_m_K": 9.8, "plasma_energy_eV": 2.3, "plasma_energy_by_axis_eV": {"a": 2.7, "c": 0.73}, "root_mean_square_fermi_speed_1e6_m_per_s": 0.38, "states_of_both_spins_at_fermi_level_per_eV_per_atom": 0.29, "electron_phonon_coupling_lambda": 0.38, "transport_electron_phonon_coupling": 0.35, "phonon_energy_below_which_half_of_the_transport_coupling_lies_meV": 20, "phonon_energy_below_which_half_of_the_resistivity_at_77K_lies_meV": 19}, "structure": {"cell": {"a": 5.827, "c": 14.481}, "sites": [["Sn", "2c", "1/3", "2/3", 0.25], ["Nb", "2a", 0, 0, 0], ["Nb", "4f", "1/3", "2/3", 0.5012], ["S", "12i", -0.0003, 0.3325, 0.6072]], "relaxed_in": "r²SCAN", "starting_structure": "a calculated one from the Materials Project"}, "ground_state": {"method": "r²SCAN", "program": "dft", "energy_above_hull_meV_per_atom": 0, "magnetic_order": "none"}, "notes_on_the_results": {"notes": ["In μΩ cm, the resistivity is 1207 times the transport coupling, λ_tr, over the square of the plasma energy in eV, times 0.92 for how fully 300 K excites the phonons, and times 0.98 for the rest: the current favours the states that scatter least, and the bands change within kT of the Fermi level. The rise with temperature and the value at 77 K are by Ziman's formula, which at 77 K lay 10 to 80% above the full Boltzmann equation in our tests.", "The wire is a square one along a, the best of three directions at right angles, whose walls scatter every electron diffusely. Wires in other directions may differ: in our two tests on cubic metals, they gave up to 7% more in NiAl, and about twice as much in ReO₃.", "The mean free path isn't scaled to the converged plasma energy, and its convergence with the mesh for the Fermi surface wasn't checked. With an eighth of the points on the mesh for the Fermi surface, the resistivity comes out 1% lower, and the wire's differs by 1%. The full mesh's density of states is within 3% of the converged one. The phonons' own mesh wasn't refined. At q = (0, 0, 0.5) and q = (0.5, 0, 0.5) in the reciprocal axes of the cell that is given, where a distortion would double the primitive cell, the phonons are merely interpolated, so an instability there could be missed."]}, "run_times": {"this_property": ["r²SCAN single point (20 atoms, 32 k-points): 10 s on 4 vCPUs (AMD EPYC).", "r²SCAN single point (20 atoms, 324 k-points): 15 s on 16 vCPUs (AMD EPYC).", "r²SCAN relaxation (20 atoms, 147 k-points, 4 steps): 13 s on 16 vCPUs (AMD EPYC).", "r²SCAN DFPT electron–phonon coupling with its ground state, Boltzmann resistivity and Eliashberg equations (20 atoms, 108 k-points, 4-point q-mesh, 2,048-point fine k- and q-mesh): 34 min on 60 vCPUs (Intel Xeon).", "Together these used 34 vCPU-hours."]}}